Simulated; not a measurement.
{"formula": "Zn5TeSe4", "space_group": "R3m", "property": "surface energy and band edges", "of": {"face": "(1 1 -2 3)", "terminations": ["Se, with Zn at 0.09 Å, Se at 0.39 Å, Zn at 0.49 Å, Se at 0.79 Å, Zn at 0.88 Å and Se at 1.18 Å beneath it as cut", "Zn, with Te at 0.13 Å beneath it as cut"]}, "method": {"name": "r²SCAN on a slab", "program": "dft"}, "notes": ["The cut breaks 7.6 Zn–Se (2.44 to 2.48 Å) and 1.7 Zn–Te (2.57 Å) bonds per nm², for the two new faces together.", "The slab's two sides differ, so its energy and stress are their means, and any pair of numbers is in the order of the terminations.", "The slab is bare and stoichiometric. A learned potential (PET-OMat) chose its cut.", "The values leave out spin–orbit coupling.", "The remaining notes are on the crystal's structure and ground state.", "With spin–orbit coupling a gap in r²SCAN is usually too narrow, so it needn't be nearer the real one than the gap without."], "caution": "Some of these results are doubtful; see the notes after them.", "values": {"mean_surface_energy_J_per_m2": null, "ionisation_energy_eV": null, "electron_affinity_eV": null}, "structure": {"cell": {"a": 4.072, "c": 49.845}, "sites": [["Zn", "3a", 0, 0, 0], ["Zn", "3a", 0, 0, 0.1946], ["Zn", "3a", 0, 0, 0.398], ["Zn", "3a", 0, 0, 0.593], ["Zn", "3a", 0, 0, 0.7963], ["Te", "3a", 0, 0, 0.6459], ["Se", "3a", 0, 0, 0.049], ["Se", "3a", 0, 0, 0.2439], ["Se", "3a", 0, 0, 0.4473], ["Se", "3a", 0, 0, 0.8456]], "relaxed_in": "r²SCAN", "starting_structure": "a calculated one from the Alexandria database", "slab": {"atoms": 90, "thickness_A": 18.2, "surface_cell": {"a": 7.05, "b": 16.78, "gamma": 94.0}}}, "ground_state": {"method": "r²SCAN", "program": "dft", "energy_above_hull_meV_per_atom": 20, "magnetic_order": "none"}, "notes_on_the_results": {"notes": ["As cut, the slab has an electric field inside, from a polar cut or from charge that passes between its sides, and it wasn't relaxed. Another termination of this face needn't have one. Such a field tilts a slab's levels, and makes its energy depend on its thickness. So its figures are unreliable, and none is given as a value.", "The remaining notes are on the crystal's structure and ground state.", "Without spin–orbit coupling, a narrow gap in r²SCAN of a compound of Sb, Te, Hg or Tl can be too wide as well as too narrow."], "on_the_method": {"known_error": "None applies, since it gives no value."}}, "run_times": {"this_property": ["The learned potential PET-OMat, first guess at the structure, which DFT may not use (10 atoms): 16 s on 4 vCPUs (Intel Xeon).", "The learned potential PET-OMat, screening and relaxations of candidate slabs, 3 runs (at most 128 atoms): from 50 s (1 face) to 4.1 min (14 faces) on 16 vCPUs (AMD EPYC), summing to 6.4 min.", "r²SCAN relaxation in a fixed cell, 6 runs (cell with vacuum): from 39 s (50 atoms, 8 k-points, 4 steps) to 3.9 min (90 atoms, 8 k-points, 6 steps) on 16 vCPUs (AMD EPYC), summing to 12 min.", "r²SCAN single point, 15 runs: from 17 s (50 atoms, 3 k-points, cell with vacuum) to 8.5 min (90 atoms, 32 k-points, cell with vacuum) on 16 vCPUs (AMD EPYC), summing to 33 min.", "r²SCAN single point, 3 runs (10 atoms): from 25 s (119 k-points) to 41 s (136 k-points) on 4 vCPUs (AMD EPYC), summing to 1.8 min.", "r²SCAN single point with band energies, 3 runs (cell with vacuum): from 3.4 min (80 atoms, 8 k-points, bands at 17 k-points) to 3.9 min (90 atoms, 8 k-points, bands at 17 k-points) on 16 vCPUs (AMD EPYC), summing to 11 min.", "r²SCAN single point with band energies (10 atoms, 100 k-points, bands at 1 k-point): 13 s on 4 vCPUs (AMD EPYC).", "HSE06 single point, 4 runs: from 28 s (10 atoms, 100 k-points) to 4.1 min (60 atoms, 3 k-points, cell with vacuum) on 16 vCPUs (AMD EPYC), summing to 9.5 min.", "Together these used 19 vCPU-hours.", "These runs were for 4 cuts of its faces together."]}}